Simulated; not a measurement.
{"material": "amorphous SiO₂/largely crystalline HfO₂ with an oxide layer of 75% Mo and 25% Te", "family": "dipole layers between amorphous silica and largely crystalline hafnia", "design": {"dopant": "Te", "codopant": "Mo", "share": 75}, "added_cations_1e14_per_cm2": {"Mo": 5.44, "Te": 1.81}, "method": "Learned potentials made this structure. NEP89 quenched the two films, and PET-MAD relaxed them, and then, with every mass set to 25 u, melted the middle of the stack at 5000 K, held it at 3200 K for 4.5 ps, cooled it to 1400 K in 9 ps and then to 100 K, and relaxed it. r²SCAN at 500 eV (PAW, Γ point, dipole correction) then relaxed it for up to 12 steps, towards 0.12 eV/Å. Atoms tagged 0 stayed where the potentials put them, and those tagged 2 moved as one body. The undoped stacks' and crystalline oxides' values were calculated beforehand in the DFT code, with the same PAW files. A threshold shift is the vacuum step of a blank, which is the same stack with a layer of HfO₂, less this stack's.", "check_against_measurements": "This method missed its check: for six elements, differences between mean shifts were 0.32 V off, where 0.25 was allowed and predicting no change gives 0.44. That supports a large change's direction, and not its size. The other quantities are unchecked. No measured shift was compared for Mo. No measured shift was compared for Te.", "limits": "There is no silicon channel, gate metal or fixed charge, and the layer was put at the interface by hand. The potentials have no explicit long-range electrostatics. PET-MAD's energies favour large dipoles more than r²SCAN's do, so it probably exaggerates differences between layers. The slab's free faces can set its gap. The melt's height is fixed by an assumed volume for each oxide, which the added thickness mostly repeats.", "note": "This is one small glass. Its step scatters from glass to glass by 0.6 to 1.2 V, depending on the layer, so only the mean of many is a prediction. A state's shares are as the DFT code divides it among the atoms, and another division would give other shares.", "zero_of_the_shifts": "The blank only adds HfO₂ to HfO₂, which should shift nothing, yet its vacuum step lies 0.26 ± 0.05 V from that of the stack with no layer, for an unknown cause. So the zero of these shifts is unsure by about that much, and those from the blank were mostly more negative than the measured ones.", "threshold_shift_of_all_cells_V": {"mean": -0.479, "standard_error": 0.072, "cells": 123, "mean_from_the_stack_with_no_layer": -0.195}, "r2SCAN": {"vacuum_step_hafnia_less_silica_eV": -1.758, "slab_gap_eV": 1.969, "highest_filled_state_shares": {"O": 0.77, "Si": 0.01, "Hf": 0.02, "Mo": 0.01, "Te": 0.19}, "lowest_empty_state_shares": {"O": 0.35, "Si": 0.0, "Hf": 0.04, "Mo": 0.61, "Te": 0.0}, "threshold_shift_V": 0.113, "largest_force_left_eV_per_angstrom": 0.396, "dopants": {"Mo": {"effective_coordination_number": 4.08, "oxygen_bond_angstrom": 1.792, "share_of_its_oxygens_on_Si": 0.12, "share_of_its_oxygens_on_Hf": 0.65}, "Te": {"effective_coordination_number": 3.68, "oxygen_bond_angstrom": 1.955, "share_of_its_oxygens_on_Si": 0.12, "share_of_its_oxygens_on_Hf": 0.75}}, "Si_O_Si_bridges": 45, "oxygens_on_one_Si": 6, "O_O_bonds": 0}, "structure_from_the_learned_potentials": {"cell_angstrom": [10.5, 10.5, 31.0], "elements": "O O O O O O Si Si Si O O O Si O Si Si Si Si O O O O O Si O O O Si O O Si O O O Si O O O Si O O Si O O O O O Si Si O Si O O O O O Si O O Si O Si O Si Si Si O O Si O O O O Hf Hf O Hf Hf O O Hf O O O Hf O O O O O O O Hf O Hf O O O O O Hf Hf O O O Hf Hf Hf O Hf O Hf O O O Hf O Hf O O O O O Hf O O O O O Hf O O Hf O Hf O O O Hf O O Hf Hf O O Mo O O O O Mo Mo O O O O O O O Mo O Te O O O O O O Mo O Mo Te O O", "tags": "110011000000110100011000011101011011011011000001000010111000010101010111122221121222212121222121212221222112111121121212212111122212111111112212111111111111111111111111111111", "positions_angstrom": [[1.51, 4.415, 16.894], [3.112, 5.7, 10.826], [2.245, 6.961, 6.11], [9.739, 0.756, 5.324], [0.926, 1.105, 11.226], [6.858, 10.227, 10.525], [4.377, 3.445, 6.892], [8.325, 4.834, 6.672], [2.793, 5.748, 7.039], [3.972, 4.904, 6.26], [1.731, 2.239, 8.962], [9.006, 8.667, 5.652], [5.124, 9.716, 13.887], [4.147, 9.211, 12.719], [6.05, 4.673, 8.9], [7.198, 0.491, 11.928], [5.438, 9.182, 6.728], [8.047, 7.608, 6.449], [8.058, 1.578, 7.095], [2.34, 3.291, 11.37], [4.326, 7.972, 10.438], [2.16, 9.079, 7.861], [0.265, 2.458, 6.9], [9.608, 6.411, 8.683], [4.755, 3.789, 8.452], [6.984, 3.969, 10.001], [0.331, 9.477, 12.679], [0.839, 9.992, 11.24], [3.973, 8.956, 6.053], [7.237, 2.052, 11.635], [6.451, 1.424, 6.972], [10.462, 8.682, 19.821], [6.229, 5.691, 15.112], [10.213, 9.863, 7.531], [9.945, 4.759, 11.17], [10.421, 3.438, 10.351], [1.187, 9.284, 5.454], [5.541, 6.01, 9.592], [2.317, 4.822, 11.92], [9.506, 5.06, 7.785], [9.476, 5.987, 10.219], [9.642, 10.089, 13.582], [5.422, 9.258, 8.371], [1.712, 4.614, 7.511], [3.032, 2.526, 6.778], [6.487, 8.022, 6.322], [5.645, 2.652, 6.26], [4.032, 6.538, 9.811], [9.346, 2.083, 6.234], [3.34, 6.514, 8.351], [2.411, 8.58, 6.325], [6.914, 4.845, 7.519], [6.202, 0.176, 13.168], [8.411, 7.38, 8.058], [0.1, 9.482, 9.905], [8.662, 0.103, 12.42], [1.245, 2.496, 10.483], [0.404, 7.352, 8.454], [8.251, 6.157, 5.735], [1.647, 2.975, 7.533], [6.047, 0.08, 6.169], [3.796, 9.284, 11.163], [5.942, 1.275, 8.505], [7.243, 3.642, 11.555], [10.173, 9.781, 5.91], [5.671, 10.469, 9.431], [8.738, 3.546, 5.751], [4.357, 0.096, 10.38], [0.667, 8.96, 8.475], [3.454, 5.993, 15.752], [2.23, 9.255, 11.034], [6.105, 4.144, 12.596], [9.168, 9.304, 21.961], [1.982, 4.46, 24.144], [8.979, 4.453, 24.15], [0.23, 0.318, 23.852], [0.235, 7.043, 25.245], [2.049, 5.333, 20.28], [2.103, 6.946, 21.556], [7.233, 5.569, 23.865], [10.381, 4.529, 17.978], [7.233, 0.32, 23.859], [5.484, 5.899, 25.676], [0.214, 3.04, 23.661], [3.731, 1.79, 25.245], [1.36, 3.369, 14.572], [1.98, 0.65, 25.662], [5.508, 5.992, 17.889], [5.478, 3.088, 25.629], [1.982, 9.579, 21.94], [1.99, 8.343, 25.608], [3.749, 8.292, 23.657], [0.226, 1.791, 25.244], [1.556, 9.057, 17.635], [3.74, 7.045, 25.244], [1.968, 1.712, 21.768], [8.985, 8.34, 25.622], [3.717, 9.531, 20.113], [1.986, 5.903, 25.668], [1.973, 3.09, 25.611], [5.485, 9.705, 24.14], [10.432, 7.615, 21.617], [8.981, 0.645, 25.67], [3.734, 0.32, 23.85], [5.49, 8.341, 25.62], [7.08, 3.175, 21.487], [7.183, 8.029, 21.522], [5.484, 4.454, 24.153], [3.71, 1.474, 20.046], [3.842, 8.076, 21.586], [2.969, 5.058, 13.376], [5.096, 7.053, 16.092], [5.476, 0.645, 25.668], [9.408, 1.495, 21.184], [7.592, 7.297, 19.522], [7.229, 1.791, 25.252], [5.432, 7.036, 21.236], [8.98, 9.704, 24.143], [7.005, 4.603, 19.95], [8.988, 5.898, 25.674], [3.739, 3.041, 23.664], [7.304, 9.721, 20.304], [3.737, 5.567, 23.86], [9.228, 10.369, 20.107], [0.964, 0.491, 19.553], [5.444, 9.475, 22.034], [7.87, 3.361, 14.843], [8.972, 3.088, 25.628], [7.227, 3.038, 23.667], [1.983, 9.709, 24.137], [8.738, 6.774, 21.866], [0.231, 5.566, 23.859], [3.851, 3.023, 21.537], [0.646, 3.754, 19.731], [0.12, 2.979, 21.559], [8.955, 4.004, 21.992], [3.658, 4.267, 20.036], [5.528, 1.744, 21.785], [5.57, 0.323, 20.332], [5.477, 4.225, 22.073], [0.229, 8.29, 23.659], [7.237, 7.045, 25.251], [0.542, 2.059, 15.76], [7.239, 8.289, 23.662], [8.699, 0.681, 18.374], [0.892, 7.649, 18.416], [10.116, 0.728, 14.623], [3.999, 8.693, 16.852], [1.928, 4.224, 22.031], [1.926, 8.976, 14.984], [2.32, 0.339, 20.598], [7.086, 5.838, 18.703], [0.179, 6.229, 19.815], [7.07, 7.691, 16.793], [5.734, 0.337, 18.266], [8.647, 4.324, 12.024], [0.139, 6.614, 17.211], [5.724, 8.472, 14.705], [5.18, 3.021, 15.247], [2.87, 9.854, 16.057], [8.408, 5.2, 17.692], [7.12, 1.52, 17.796], [6.911, 1.97, 19.795], [9.849, 2.862, 17.089], [0.729, 5.268, 12.023], [8.863, 8.878, 14.397], [2.452, 6.86, 18.817], [9.38, 9.001, 17.144], [8.065, 8.986, 16.083], [4.16, 0.07, 14.923], [6.333, 4.008, 14.478], [1.846, 5.231, 15.036], [7.323, 0.1, 16.174], [2.02, 0.936, 16.525]]}, "structure_after_r2SCAN": {"cell_angstrom": [10.5, 10.5, 31.0], "elements": "O O O O O O Si Si Si O O O Si O Si Si Si Si O O O O O Si O O O Si O O Si O O O Si O O O Si O O Si O O O O O Si Si O Si O O O O O Si O O Si O Si O Si Si Si O O Si O O O O Hf Hf O Hf Hf O O Hf O O O Hf O O O O O O O Hf O Hf O O O O O Hf Hf O O O Hf Hf Hf O Hf O Hf O O O Hf O Hf O O O O O Hf O O O O O Hf O O Hf O Hf O O O Hf O O Hf Hf O O Mo O O O O Mo Mo O O O O O O O Mo O Te O O O O O O Mo O Mo Te O O", "tags": "110011000000110100011000011101011011011011000001000010111000010101010111122221121222212121222121212221222112111121121212212111122212111111112212111111111111111111111111111111", "positions_angstrom": [[1.556, 4.791, 16.881], [3.123, 5.599, 10.793], [2.245, 6.961, 6.11], [9.739, 0.756, 5.324], [0.767, 1.168, 11.236], [6.854, 10.282, 10.554], [4.377, 3.445, 6.892], [8.325, 4.834, 6.672], [2.793, 5.748, 7.039], [3.972, 4.904, 6.26], [1.731, 2.239, 8.962], [9.006, 8.667, 5.652], [5.217, 9.737, 13.874], [4.698, 8.879, 12.61], [6.05, 4.673, 8.9], [7.142, 0.584, 11.949], [5.438, 9.182, 6.728], [8.047, 7.608, 6.449], [8.058, 1.578, 7.095], [2.28, 3.265, 11.43], [3.966, 8.006, 10.328], [2.16, 9.079, 7.861], [0.265, 2.458, 6.9], [9.608, 6.411, 8.683], [4.755, 3.789, 8.452], [7.024, 4.016, 9.992], [0.186, 9.483, 12.712], [0.92, 10.067, 11.398], [3.973, 8.956, 6.053], [7.257, 2.133, 11.642], [6.451, 1.424, 6.972], [10.371, 9.179, 19.898], [6.166, 5.83, 15.087], [10.213, 9.863, 7.531], [9.939, 4.802, 11.176], [10.408, 3.502, 10.322], [1.187, 9.284, 5.454], [5.523, 6.023, 9.609], [2.307, 4.815, 11.934], [9.506, 5.06, 7.785], [9.463, 6.023, 10.226], [9.574, 10.177, 13.636], [5.422, 9.258, 8.371], [1.712, 4.614, 7.511], [3.032, 2.526, 6.778], [6.487, 8.022, 6.322], [5.645, 2.652, 6.26], [3.992, 6.508, 9.804], [9.346, 2.083, 6.234], [3.34, 6.514, 8.351], [2.411, 8.58, 6.325], [6.914, 4.845, 7.519], [6.117, 0.398, 13.198], [8.411, 7.38, 8.058], [0.464, 9.41, 10.002], [8.548, 0.124, 12.506], [1.2, 2.518, 10.475], [0.404, 7.352, 8.454], [8.251, 6.157, 5.735], [1.647, 2.975, 7.533], [6.047, 0.08, 6.169], [3.884, 9.288, 11.267], [5.942, 1.275, 8.505], [7.248, 3.718, 11.555], [10.173, 9.781, 5.91], [5.677, 10.471, 9.43], [8.738, 3.546, 5.751], [4.377, 0.077, 10.4], [0.667, 8.96, 8.475], [3.471, 6.218, 15.681], [2.419, 9.665, 11.754], [6.057, 4.25, 12.522], [9.125, 9.837, 22.075], [1.912, 4.924, 24.251], [8.909, 4.918, 24.257], [0.16, 0.783, 23.959], [0.165, 7.508, 25.352], [1.974, 5.81, 20.398], [2.08, 7.417, 21.685], [7.163, 6.033, 23.972], [10.404, 4.759, 17.919], [7.163, 0.784, 23.966], [5.414, 6.364, 25.783], [0.144, 3.504, 23.768], [3.661, 2.255, 25.352], [1.312, 3.612, 14.596], [1.91, 1.115, 25.769], [5.471, 6.197, 17.964], [5.408, 3.552, 25.737], [1.882, 10.048, 22.05], [1.92, 8.808, 25.715], [3.679, 8.757, 23.764], [0.156, 2.256, 25.351], [1.472, 9.373, 17.662], [3.67, 7.51, 25.352], [1.857, 2.171, 21.908], [8.915, 8.805, 25.729], [3.621, 10.002, 20.226], [1.916, 6.368, 25.775], [1.903, 3.554, 25.718], [5.415, 10.169, 24.248], [10.394, 8.13, 21.714], [8.911, 1.11, 25.777], [3.664, 0.784, 23.957], [5.42, 8.806, 25.727], [7.05, 3.58, 21.563], [7.111, 8.469, 21.618], [5.414, 4.919, 24.26], [3.625, 1.942, 20.182], [3.781, 8.555, 21.696], [2.976, 5.156, 13.361], [5.124, 7.191, 16.157], [5.406, 1.109, 25.775], [9.22, 2.055, 21.239], [7.499, 7.674, 19.61], [7.159, 2.256, 25.359], [5.358, 7.496, 21.387], [8.91, 10.169, 24.25], [6.951, 5.038, 20.085], [8.918, 6.362, 25.781], [3.669, 3.505, 23.771], [7.232, 10.164, 20.418], [3.667, 6.032, 23.967], [9.147, 10.846, 20.222], [0.861, 0.996, 19.68], [5.376, 9.943, 22.145], [7.383, 3.251, 14.942], [8.902, 3.553, 25.735], [7.157, 3.502, 23.774], [1.913, 10.173, 24.244], [8.694, 7.304, 21.993], [0.161, 6.03, 23.966], [3.808, 3.494, 21.642], [0.563, 4.241, 19.791], [0.028, 3.472, 21.653], [8.892, 4.499, 22.11], [3.578, 4.733, 20.159], [5.486, 2.186, 21.888], [5.478, 0.766, 20.435], [5.437, 4.652, 22.175], [0.159, 8.755, 23.766], [7.167, 7.509, 25.359], [0.547, 2.208, 15.678], [7.169, 8.754, 23.769], [8.587, 1.082, 18.465], [0.742, 8.028, 18.516], [10.09, 0.894, 14.56], [3.922, 8.813, 16.813], [1.829, 4.689, 22.135], [1.728, 8.93, 15.044], [2.225, 0.823, 20.726], [7.076, 6.194, 18.771], [0.126, 6.778, 20.061], [7.088, 7.773, 16.947], [5.61, 0.688, 18.376], [8.65, 4.38, 12.06], [0.049, 6.898, 17.359], [5.923, 8.711, 14.909], [4.649, 3.369, 15.024], [2.747, 9.891, 15.979], [8.413, 5.42, 17.858], [6.991, 1.837, 17.853], [6.767, 2.413, 19.81], [9.937, 3.088, 17.029], [0.73, 5.297, 12.024], [8.846, 9.044, 14.592], [2.325, 7.247, 18.895], [9.236, 9.256, 17.337], [7.957, 9.18, 16.22], [3.979, -0.044, 14.685], [6.031, 4.15, 14.411], [1.854, 5.472, 15.001], [7.205, 0.276, 16.347], [2.034, 1.066, 16.361]]}, "run_times": ["melt and quench of 2 cells with the learned potential PET-MAD, 64 runs (174 atoms): 2,649 to 7,517 s each on 4 vCPUs (AMD EPYC, Intel Xeon).", "r²SCAN relaxation, 128 runs (174 atoms): 119 to 996 s each on 16 vCPUs (AMD EPYC, Intel Xeon).", "HSE06 single point, 4 runs (174 atoms): 611 to 1,104 s each on 16 vCPUs (AMD EPYC, Intel Xeon)."]}